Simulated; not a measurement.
{"formula": "Cs2VIBr5", "space_group": "I4mm", "property": "magnetic ground state among collinear orders", "method": {"name": "r²SCAN+U+rVV10 (U = 1 eV on V)", "program": "dft", "known_error": "On oxides and halides with a U in our tests, it told rightly whether a magnet has a net moment or is an antiferromagnet in 158 of 184, missed measured ordered moments by 0.3 μB on average, and gave an order to 10 of 11 that really have none. Its competing phases and elements may have used any of our builds. Put on one zero, their energies agreed within 0.13 meV per atom in nine of ten, but about one magnetic run in fifty ended in another state."}, "notes": ["The moments are spins alone, and a site's is that within a sphere whose radius is about 0.4 of its atom's shortest bond.", "A label such as Br2 counts that element's sites, in the structure's order.", "The values with spin–orbit coupling rest on a further run, with no atom moved and the spins started along c. All the others leave it out.", "The ground state's two gaps alone don't show whether spin–orbit coupling has inverted the bands.", "In our tests on five chlorides and bromides, the gap in r²SCAN with a U was up to 1.5 eV too narrow.", "With spin–orbit coupling a gap in r²SCAN+U+rVV10 is usually too narrow, unless the bands are inverted, so it needn't be nearer the real one than the gap without.", "A U can give moments to a compound with one d electron that really has none, as it does the metal SrVO₃, and VO₂, whose ions really pair."], "caution": "Some of these results are doubtful; see the notes after them.", "structure": {"cell": {"a": 7.613, "c": 10.689}, "sites": [["Cs", "4b", 0, 0.5, 0], ["V", "2a", 0, 0, 0.2473], ["I", "2a", 0, 0, 0.5048], ["Br", "2a", 0, 0, 0.0126], ["Br", "8c", 0.2306, 0.2306, 0.2506]], "relaxed_in": "r²SCAN+U+rVV10 (U = 1 eV on V)", "starting_structure": "a calculated one from the Alexandria database"}, "values": {"magnetic_order": "ferromagnetic", "kind_of_order_is_decided_in_this_method": false, "net_moment_μB_per_formula_unit": 1.0, "magnetisation_T": 0.038, "site_moments_μB": {"V": 1.11, "I": -0.04, "Br2": -0.03}, "with_spin_orbit": {"sizes_of_spin_moments_μB": {"V": 1.12}, "net_spin_moment_μB_per_formula_unit": 1.02}, "without_it_on_the_same_k_points": {"sizes_of_spin_moments_μB": {"V": 1.11}, "net_spin_moment_μB_per_formula_unit": 1.0}, "list_of_orders": [{"order": "parallel spins", "energy_meV_per_magnetic_atom": 0}, {"order": "spins opposed in half of the V–V pairs at 7.59 Å", "energy_meV_per_magnetic_atom": 0.4}, {"order": "spins opposed in all of the V–V pairs at 7.59 Å", "energy_meV_per_magnetic_atom": 0.9}, {"order": "no moments", "energy_meV_per_magnetic_atom": 845}]}, "ground_state": {"method": "r²SCAN+U+rVV10", "program": "dft", "energy_above_hull_meV_per_atom": 69}, "notes_on_the_results": {"notes": ["By their coarse meshes of k-points, the list's energies can be several meV off.", "The magnetic order is undecided, since the lowest states are too close to rank with confidence. One of them has opposed spins and no net moment, and the values are for another. The spins lie 7.6 Å or more apart and hardly couple, so they would be paramagnetic at all but the lowest temperatures.", "This is the lowest state found from four collinear starts. The list's distances and energies, per V, are from rougher runs with fewer k-points, on the structure relaxed from parallel spins. With the full k-points, and relaxed only where that promised a gain, the best other state lies 0.4 meV per V higher. The gap depends on the order: in r²SCAN+U+rVV10 and on the same k-points, another state, with opposed spins and no net moment, has a gap that is 0.14 eV wider. In the list, the state at +845 is a metal.", "The electrons with a U may settle in several states, and this is the lowest that a search found in this cell. The orbitals with a U have less symmetry than the starting structure, and the atoms were free to follow. A run that starts from free atoms' orbitals, with high parallel spins, ends instead in a metal. That lies 26 meV per atom above the lowest state that a search of the orbitals finds, with both on a starting guess that a learned potential had relaxed and DFT hadn't."]}}